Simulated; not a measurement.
{"series": "Guests making the same hops into vacancies of amorphous Ni₅₀Ta₅₀, in which only the guest changes", "guest": "V", "host": "amorphous Ni₅₀Ta₅₀", "what": "One V atom on a site of Ni or Ta, hopping into a vacancy of that site's element beside it. A real glass needn't diffuse by vacancies, which can close up, above all when it's warm.", "method": "Plane-wave PAW DFT in our DFT code, in neutral cells at the host's own lattice, with a Gaussian smearing of 0.1 eV and no vibrational terms. r²SCAN relaxed the atoms to about 0.025 eV/Å, and ran climbing-image elastic bands to 0.06, at the one k-point (¼, ¼, ¼) and without the program's default test that a top has only one unstable direction. Its energies are single points with a search for lower electronic states, on a shifted 2×2×2 mesh, with a smooth cutoff centred on 510 eV, and are extrapolated to no smearing. PBEsol and RPBE have the same structures, scaled to the host's volume in that functional, with no relaxation or search of their own, so a very low barrier can come out negative. They start from r²SCAN's state, or for a foreign guest from V to Ni afresh, with a moment on it.", "search": "The learned potential PET-MAD-S 1.6 tried 96 random vacancies, each with up to three of its nearest like atoms. 76 stayed open at both ends of a hop with a barrier, and each took its easiest such hop. r²SCAN ran 12 of them for the host's own atom, and these are among those that it confirmed. So they aren't a fair sample of all its sites, and probably favour that atom over a guest. A guest starts from that atom's band. The potential also relaxed three bowed paths for it, and r²SCAN ran the lowest that went another way, if that was about as low. Other neighbours' hops, and the vacancy's way back round the guest, weren't tried.", "definitions": "The substitution energy is that of exchanging a host atom for the guest, with both elements as reservoirs. It and the binding count from any lower state to which the host relaxed once its atom was put back (host_settled_by_eV). A vacancy's formation energy is against its own element too. The binding is positive where the guest makes the vacancy cheaper to form. The barrier is the path's top over its start. The activation over the host's own atom is the guest's barrier, less that atom's on the same hop and less the binding. An element's reference is its crystal, relaxed in each functional: body-centred cubic V; face-centred cubic Ni (μB an atom: 0.7 in r²SCAN, 0.6 in PBEsol, 0.7 in RPBE); body-centred cubic Ta. A rate is (kT/h) exp(−barrier/kT), with that prefactor assumed, for a guest that is already at the start. It ignores the hop back, and so is no rate of diffusion. Neighbours lie within 0.45 Å of the sum of the two covalent radii. Charges and volumes are Bader's, and are null where the program warned of unstable basins at or beside the guest, and for Be, whose charges proved erratic. Moments are Hirshfeld's, and in a host that is otherwise no magnet a small one on the cell alone may be an artefact. atoms_near lists those within 3.6 Å of the guest, by their x, y and z from it in Å. band is at the one k-point, and gives each image's distance of the guest from its start in Å, and its energy in eV. Of the other bands, an unfinished one was usually stopped as too high, so its top is no saddle, and one to no well ends under 0.05 eV below its top. band's_warnings are the program's own codes. estimated_change_at_a_relaxed_volume_eV comes from the pressures and the bulk modulus, and isn't included in any value.", "lab_check": "This missed its check. In 14 cases in glasses of metals alone, changes between guests in the main method's mean activation over the host's own atom were set against those in measured activation energies of diffusion (Hahn et al., 1987; Dörner and Mehrer, 1991; Sharma et al., 1994; Faupel et al., 2003). They were off by a mean of 0.28 eV, or 99% of their measured size, and 3 of the 6 over 0.3 eV had the right sign. No barrier, binding, substitution energy or vacancy's energy was checked by itself.", "known_errors": "Sites differ, and one guest's barriers in one host scatter by a median 60% of their mean. A missed path leaves a barrier too high. Twice as many bowed paths from another seed moved 48 barriers by a mean of 0.000 eV (0.0% of their mean size). Going from the one k-point to the mesh moved 1309 barriers of voids and vacancies by a mean of 0.05 eV (5% of their mean size), and a 3×3×3 mesh then moved 16 voids' barriers by a mean of 0.02 eV (1% of their mean size). VASP's r²SCAN, on the same structures, differed from 23 barriers by a mean of 0.005 eV (0.5% of their mean size). The test of a top's order left 13 voids' barriers unchanged, 12 of them in metallic glasses. Three more, in trial cells of nitrides, gave no comparison, as the repeat found a lower start. No larger cell was tried.", "the_host": {"cells": "3 periodic cells with no surface, chosen from four or five for a low energy and no strong Bragg peak, though so small a cell can be partly ordered or demixed. Learned potentials quenched them from the melt (NEP89, under 1 GPa, at about 2 and 8 K/ps). The learned PET-MAD-S 1.6 annealed each briefly and kept whichever of 450 or more local disturbances, swaps of unlike atoms among them, lowered it, and r²SCAN relaxed it to about zero stress. Such a glass can still settle further, and a deposited film can be more porous, less pure or crystalline.", "atoms_in_a_cell": {"Ni": 50, "Ta": 50}, "in_r²SCAN_without_spin": {"density_g_cm3": 13.91, "one_cell's_rough_bulk_modulus_GPa": 230, "states_at_the_Fermi_level_per_eV_and_atom": 0.83, "mean_Bader_charges_e": {"Ni": -0.81, "Ta": 0.81}}}, "over_the_hops": {"on_Ni_sites": {"substitution_energy_eV": {"count": 2, "mean": {"r²SCAN": 0.64, "PBEsol": 0.73, "RPBE": 0.66}, "r²SCAN's_range": [0.61, 0.68], "r²SCAN's_standard_error": 0.03, "methods'_agreement_beyond_0.05_eV": {"on_each_member's_sign": {"agree": 2, "disagree": 0}, "on_each_pair's_order": {"agree": 0, "disagree": 0, "too_close_to_tell": 1}}}, "binding_to_the_vacancy_eV": {"count": 2, "mean": {"r²SCAN": 0.02, "PBEsol": 0.06, "RPBE": 0.04}, "r²SCAN's_range": [0.0, 0.05], "r²SCAN's_standard_error": 0.03, "methods'_agreement_beyond_0.05_eV": {"on_each_member's_sign": {"agree": 1, "disagree": 0, "too_close_to_tell": 1}, "on_each_pair's_order": {"agree": 1, "disagree": 0}}}, "barrier_eV": {"count": 1, "mean": {"r²SCAN": 2.29, "PBEsol": 2.22, "RPBE": 2.0}, "methods'_agreement_beyond_0.05_eV": {"on_each_member's_sign": {"agree": 1, "disagree": 0}}}, "activation_over_the_host's_own_atom_eV": {"count": 1, "mean": {"r²SCAN": 0.12, "PBEsol": -0.01, "RPBE": 0.04}, "methods'_agreement_beyond_0.05_eV": {"on_each_member's_sign": {"agree": 0, "disagree": 0, "too_close_to_tell": 1}}}}, "on_Ta_sites": {"substitution_energy_eV": {"count": 2, "mean": {"r²SCAN": -0.12, "PBEsol": -0.04, "RPBE": -0.04}, "r²SCAN's_range": [-0.21, -0.03], "r²SCAN's_standard_error": 0.09, "methods'_agreement_beyond_0.05_eV": {"on_each_member's_sign": {"agree": 1, "disagree": 0, "too_close_to_tell": 1}, "on_each_pair's_order": {"agree": 1, "disagree": 0}}}, "binding_to_the_vacancy_eV": {"count": 2, "mean": {"r²SCAN": -0.34, "PBEsol": -0.46, "RPBE": -0.35}, "r²SCAN's_range": [-0.39, -0.28], "r²SCAN's_standard_error": 0.06, "methods'_agreement_beyond_0.05_eV": {"on_each_member's_sign": {"agree": 2, "disagree": 0}, "on_each_pair's_order": {"agree": 1, "disagree": 0}}}, "barrier_eV": {"count": 2, "mean": {"r²SCAN": 0.27, "PBEsol": 0.27, "RPBE": 0.28}, "r²SCAN's_range": [0.24, 0.3], "r²SCAN's_standard_error": 0.03, "methods'_agreement_beyond_0.05_eV": {"on_each_member's_sign": {"agree": 2, "disagree": 0}, "on_each_pair's_order": {"agree": 1, "disagree": 0}}}, "activation_over_the_host's_own_atom_eV": {"count": 2, "mean": {"r²SCAN": 0.4, "PBEsol": 0.59, "RPBE": 0.41}, "r²SCAN's_range": [0.38, 0.43], "r²SCAN's_standard_error": 0.02, "methods'_agreement_beyond_0.05_eV": {"on_each_member's_sign": {"agree": 2, "disagree": 0}, "on_each_pair's_order": {"agree": 0, "disagree": 0, "too_close_to_tell": 1}}}}}, "hops": [{"hop": 1, "cell": 1, "between_sites_of": "Ni", "no_barrier": "From both sites the guest relaxed to within 1 Å of one place, so it makes no hop between them.", "substitution_energy_eV": {"r²SCAN": 0.68, "PBEsol": 0.71, "RPBE": 0.64}, "binding_to_the_vacancy_eV": {"r²SCAN": 0.0, "PBEsol": 0.02, "RPBE": -0.01}, "barrier_of_the_host's_own_atom_eV": {"r²SCAN": 0.93, "PBEsol": 0.86, "RPBE": 0.83}, "vacancy's_formation_energy_with_no_guest_eV": {"r²SCAN": 1.58, "PBEsol": 1.68, "RPBE": 1.55}, "in_r²SCAN": {"with_no_vacancy": {"distance_from_the_site_Å": 0.1, "neighbours": {"Ni": {"count": 3, "shortest_Å": 2.33, "mean_Å": 2.63}, "Ta": {"count": 9, "shortest_Å": 2.6, "mean_Å": 2.82}}, "charge_e": 0.36, "volume_Å³": 11.7, "moment_μB": 0.0}, "at_the_start": {"neighbours": {"Ni": {"count": 1, "shortest_Å": 2.63, "mean_Å": 2.63}, "Ta": {"count": 9, "shortest_Å": 2.54, "mean_Å": 2.82}}, "charge_e": 0.26, "volume_Å³": 13.1, "moment_μB": 0.0, "atoms_near": "Ta -0.01 0.96 -2.35; Ta -0.04 -2.46 0.65; Ta -2.21 -0.41 1.37; Ni -0.48 1.45 2.14; Ta 2.46 0.88 -0.90; Ta 1.88 0.24 2.03; Ta -1.96 1.98 -0.14; Ta 0.97 2.67 0.22; Ta 1.36 -1.62 -2.01; Ni 2.94 -1.49 0.25; Ta -0.21 -1.30 3.32"}}}, {"hop": 2, "cell": 1, "between_sites_of": "Ni", "barrier_eV": {"r²SCAN": 2.29, "PBEsol": 2.22, "RPBE": 2.0}, "end_over_start_eV": {"r²SCAN": 1.94, "PBEsol": 1.94, "RPBE": 1.77}, "substitution_energy_eV": {"r²SCAN": 0.61, "PBEsol": 0.75, "RPBE": 0.68}, "binding_to_the_vacancy_eV": {"r²SCAN": 0.05, "PBEsol": 0.1, "RPBE": 0.09}, "activation_over_the_host's_own_atom_eV": {"r²SCAN": 0.12, "PBEsol": -0.01, "RPBE": 0.04}, "barrier_of_the_host's_own_atom_eV": {"r²SCAN": 2.12, "PBEsol": 2.13, "RPBE": 1.87}, "vacancy's_formation_energy_with_no_guest_eV": {"r²SCAN": 0.81, "PBEsol": 0.81, "RPBE": 0.8}, "log10_of_the_hop's_rate_per_s": {"100 °C": {"r²SCAN": -18.0, "PBEsol": -17.1, "RPBE": -14.2, "spread": 3.8}, "400 °C": {"r²SCAN": -4.0, "PBEsol": -3.5, "RPBE": -1.9, "spread": 2.1}}, "in_r²SCAN": {"with_no_vacancy": {"distance_from_the_site_Å": 0.4, "neighbours": {"Ni": {"count": 6, "shortest_Å": 2.34, "mean_Å": 2.53}, "Ta": {"count": 7, "shortest_Å": 2.65, "mean_Å": 2.95}}, "charge_e": 0.77, "volume_Å³": 10.7, "moment_μB": 1.1, "cell's_moment_μB": 1.4, "moment's_size_in_each_method_μB": {"r²SCAN": 1.1, "PBEsol": 0.0, "RPBE": 0.5}}, "at_the_start": {"neighbours": {"Ni": {"count": 5, "shortest_Å": 2.38, "mean_Å": 2.54}, "Ta": {"count": 7, "shortest_Å": 2.62, "mean_Å": 2.91}}, "charge_e": 0.6, "volume_Å³": 11.7, "moment_μB": 1.2, "cell's_moment_μB": 1.6, "moment's_size_in_each_method_μB": {"r²SCAN": 1.2, "PBEsol": 0.0, "RPBE": 0.0}, "atoms_near": "Ni -1.45 1.72 -0.79; Ni -2.29 -0.02 0.77; Ni 1.20 -1.61 -1.36; Ta -0.56 1.40 2.14; Ni 2.60 0.32 -0.54; Ta 1.64 -1.71 1.25; Ta 1.04 0.98 -2.33; Ni -1.45 -0.04 -2.38; Ta -1.09 -2.58 -0.89; Ta -1.05 -2.02 2.05; Ta 2.19 1.39 1.81; Ta 0.87 3.06 -0.08"}, "at_the_top": {"neighbours": {"Ni": {"count": 3, "shortest_Å": 2.75, "mean_Å": 2.96}, "Ta": {"count": 8, "shortest_Å": 2.4, "mean_Å": 2.69}}, "charge_e": 0.16, "volume_Å³": 12.5, "moment_μB": 0.2, "cell's_moment_μB": 0.3, "atoms_near": "Ta -1.07 2.01 -0.75; Ta -0.36 -0.60 2.40; Ta 1.46 -1.72 -1.15; Ta -1.32 -2.30 -0.26; Ta 2.06 1.70 -0.43; Ni -1.77 -0.35 -2.08; Ta 2.40 -0.42 1.47; Ta -2.81 -0.32 0.74; Ni 0.73 -2.58 1.17; Ta 0.53 2.13 1.99; Ni 1.88 0.60 -2.53; Ni -1.95 1.85 2.02"}, "moving_most_across_the_top": "the guest", "at_the_end": {"neighbours": {"Ni": {"count": 3, "shortest_Å": 2.85, "mean_Å": 2.9}, "Ta": {"count": 8, "shortest_Å": 2.37, "mean_Å": 2.64}}, "charge_e": -0.01, "volume_Å³": 12.6, "moment_μB": 0.0}, "jump_Å": 2.71, "neighbours_left_behind": 7, "other_atoms_that_moved_over_1_Å": [], "band": [[0.0, 0.0], [0.2, 0.21], [0.8, 1.11], [1.4, 1.76], [2.0, 1.96], [2.5, 2.22], [2.7, 2.04], [2.7, 1.89], [2.7, 1.88]], "moved_with_spin": true, "rise_in_the_cell's_pressure_from_start_to_top_GPa": 0.83, "estimated_change_at_a_relaxed_volume_eV": {"barrier": 0.02}}}, {"hop": 3, "cell": 2, "between_sites_of": "Ta", "barrier_eV": {"r²SCAN": 0.24, "PBEsol": 0.19, "RPBE": 0.22}, "end_over_start_eV": {"r²SCAN": -0.16, "PBEsol": -0.21, "RPBE": -0.15}, "substitution_energy_eV": {"r²SCAN": -0.21, "PBEsol": -0.13, "RPBE": -0.11}, "binding_to_the_vacancy_eV": {"r²SCAN": -0.39, "PBEsol": -0.53, "RPBE": -0.41}, "activation_over_the_host's_own_atom_eV": {"r²SCAN": 0.38, "PBEsol": 0.55, "RPBE": 0.38}, "barrier_of_the_host's_own_atom_eV": {"r²SCAN": 0.25, "PBEsol": 0.17, "RPBE": 0.26}, "vacancy's_formation_energy_with_no_guest_eV": {"r²SCAN": 1.51, "PBEsol": 1.63, "RPBE": 1.46}, "log10_of_the_hop's_rate_per_s": {"100 °C": {"r²SCAN": 9.7, "PBEsol": 10.3, "RPBE": 9.9, "spread": 0.6}, "400 °C": {"r²SCAN": 11.4, "PBEsol": 11.7, "RPBE": 11.5, "spread": 0.3}}, "in_r²SCAN": {"with_no_vacancy": {"distance_from_the_site_Å": 0.1, "neighbours": {"Ni": {"count": 4, "shortest_Å": 2.41, "mean_Å": 2.67}, "Ta": {"count": 10, "shortest_Å": 2.51, "mean_Å": 3.0}}, "charge_e": 0.63, "volume_Å³": 11.5, "moment_μB": 1.0, "cell's_moment_μB": 1.6, "moment's_size_in_each_method_μB": {"r²SCAN": 1.0, "PBEsol": 0.0, "RPBE": 0.2}}, "at_the_start": {"neighbours": {"Ni": {"count": 4, "shortest_Å": 2.47, "mean_Å": 2.68}, "Ta": {"count": 8, "shortest_Å": 2.76, "mean_Å": 2.99}}, "charge_e": 0.75, "volume_Å³": 12.8, "moment_μB": 1.7, "cell's_moment_μB": 2.7, "moment's_size_in_each_method_μB": {"r²SCAN": 1.7, "PBEsol": 0.9, "RPBE": 1.3}, "atoms_near": "Ni -1.20 -2.16 0.04; Ni -1.92 1.24 -1.11; Ni 2.05 1.80 -0.23; Ta -0.21 2.75 -0.04; Ta 2.81 -0.56 -0.21; Ta -1.41 -0.70 2.40; Ta 1.13 -2.23 1.48; Ta 0.95 -2.09 -1.80; Ta 1.27 0.37 2.66; Ni -2.29 1.47 1.23; Ta -1.78 -1.31 -2.37; Ta -3.31 -0.66 -0.10"}, "at_the_top": {"neighbours": {"Ni": {"count": 4, "shortest_Å": 2.49, "mean_Å": 2.74}, "Ta": {"count": 7, "shortest_Å": 2.62, "mean_Å": 3.07}}, "charge_e": 0.77, "volume_Å³": 13.0, "moment_μB": 1.8, "cell's_moment_μB": 2.6, "moment's_size_in_each_method_μB": {"r²SCAN": 1.8, "PBEsol": 0.9, "RPBE": 1.4}, "atoms_near": "Ni -2.18 1.16 -0.26; Ni 1.89 1.71 0.55; Ta 0.77 -2.24 -1.12; Ni -1.40 -2.15 0.80; Ta -0.40 2.60 0.81; Ta 2.62 -0.68 0.60; Ta -2.03 -1.46 -1.63; Ni 1.85 -0.24 -2.59; Ta 0.89 -2.31 2.19; Ni -1.77 0.68 -2.72; Ni -1.09 2.74 -1.64; Ta -1.58 -0.66 3.06; Ta 1.09 0.29 3.37"}, "moving_most_across_the_top": "the guest", "at_the_end": {"neighbours": {"Ni": {"count": 7, "shortest_Å": 2.53, "mean_Å": 2.73}, "Ta": {"count": 6, "shortest_Å": 2.7, "mean_Å": 2.92}}, "charge_e": 0.84, "volume_Å³": 12.1, "moment_μB": 1.8, "cell's_moment_μB": 2.6, "moment's_size_in_each_method_μB": {"r²SCAN": 1.8, "PBEsol": 0.7, "RPBE": 1.3}}, "jump_Å": 1.85, "neighbours_left_behind": 6, "other_atoms_that_moved_over_1_Å": [], "band": [[0.0, 0.0], [0.4, 0.1], [0.8, 0.17], [0.9, 0.16], [1.4, -0.04], [1.7, -0.17], [1.9, -0.22]], "moved_with_spin": true, "rise_in_the_cell's_pressure_from_start_to_top_GPa": -0.19, "estimated_change_at_a_relaxed_volume_eV": {"barrier": -0.02}}}, {"hop": 4, "cell": 3, "between_sites_of": "Ta", "barrier_eV": {"r²SCAN": 0.3, "PBEsol": 0.34, "RPBE": 0.33}, "end_over_start_eV": {"r²SCAN": -0.69, "PBEsol": -0.64, "RPBE": -0.59}, "substitution_energy_eV": {"r²SCAN": -0.03, "PBEsol": 0.04, "RPBE": 0.03}, "binding_to_the_vacancy_eV": {"r²SCAN": -0.28, "PBEsol": -0.39, "RPBE": -0.28}, "activation_over_the_host's_own_atom_eV": {"r²SCAN": 0.43, "PBEsol": 0.62, "RPBE": 0.44}, "barrier_of_the_host's_own_atom_eV": {"r²SCAN": 0.15, "PBEsol": 0.1, "RPBE": 0.17}, "vacancy's_formation_energy_with_no_guest_eV": {"r²SCAN": 2.99, "PBEsol": 3.06, "RPBE": 2.75}, "log10_of_the_hop's_rate_per_s": {"100 °C": {"r²SCAN": 8.9, "PBEsol": 8.3, "RPBE": 8.4, "spread": 0.6}, "400 °C": {"r²SCAN": 10.9, "PBEsol": 10.6, "RPBE": 10.6, "spread": 0.3}}, "in_r²SCAN": {"with_no_vacancy": {"distance_from_the_site_Å": 0.1, "neighbours": {"Ni": {"count": 5, "shortest_Å": 2.45, "mean_Å": 2.61}, "Ta": {"count": 8, "shortest_Å": 2.62, "mean_Å": 2.96}}, "charge_e": 0.72, "volume_Å³": 11.3, "moment_μB": 1.1, "cell's_moment_μB": 1.3, "moment's_size_in_each_method_μB": {"r²SCAN": 1.1, "PBEsol": 0.0, "RPBE": 0.0}}, "at_the_start": {"neighbours": {"Ni": {"count": 5, "shortest_Å": 2.41, "mean_Å": 2.56}, "Ta": {"count": 7, "shortest_Å": 2.77, "mean_Å": 3.04}}, "charge_e": 0.86, "volume_Å³": 12.3, "moment_μB": 1.5, "cell's_moment_μB": 1.8, "moment's_size_in_each_method_μB": {"r²SCAN": 1.5, "PBEsol": 0.4, "RPBE": 1.1}, "atoms_near": "Ni 1.21 1.48 1.47; Ni -1.45 -0.78 -1.85; Ni 0.06 -2.42 -0.70; Ni 0.57 2.53 -0.70; Ni 0.17 0.90 -2.53; Ta -2.71 -0.36 0.46; Ta -1.26 1.93 1.73; Ta 1.84 -1.94 1.19; Ta -1.85 1.89 -1.26; Ta 0.52 -0.15 3.15; Ta -0.90 -2.58 1.68; Ta 0.67 -1.41 -2.95; Ni -2.15 -0.59 2.74"}, "at_the_top": {"neighbours": {"Ni": {"count": 6, "shortest_Å": 2.39, "mean_Å": 2.66}, "Ta": {"count": 7, "shortest_Å": 2.75, "mean_Å": 3.33}}, "charge_e": 1.02, "volume_Å³": 12.9, "moment_μB": 1.9, "cell's_moment_μB": 2.2, "moment's_size_in_each_method_μB": {"r²SCAN": 1.9, "PBEsol": 1.1, "RPBE": 1.6}, "atoms_near": "Ni 0.27 1.56 1.79; Ni -0.72 0.93 -2.24; Ni -0.84 -2.41 -0.34; Ni -0.34 2.59 -0.37; Ta 1.01 -2.02 1.58; Ni -2.31 -0.71 -1.47; Ni 1.53 -2.35 -1.01; Ta -0.25 -1.41 -2.65; Ni 2.21 2.33 0.56; Ta 2.56 0.36 2.25; Ta -2.71 1.91 -0.92; Ta -0.35 -0.13 3.44; Ni 3.21 -1.31 0.55; Ta -2.16 1.93 2.04"}, "moving_most_across_the_top": "the guest", "at_the_end": {"neighbours": {"Ni": {"count": 8, "shortest_Å": 2.54, "mean_Å": 2.71}, "Ta": {"count": 6, "shortest_Å": 2.92, "mean_Å": 3.15}}, "charge_e": 1.02, "volume_Å³": 12.1, "moment_μB": 1.8, "cell's_moment_μB": 2.4, "moment's_size_in_each_method_μB": {"r²SCAN": 1.8, "PBEsol": 1.0, "RPBE": 1.4}}, "jump_Å": 2.34, "neighbours_left_behind": 7, "other_atoms_that_moved_over_1_Å": [], "band": [[0.0, 0.0], [0.5, 0.16], [0.9, 0.31], [1.4, 0.14], [1.8, -0.19], [2.1, -0.58], [2.3, -0.67]], "moved_with_spin": true, "rise_in_the_cell's_pressure_from_start_to_top_GPa": -0.12, "estimated_change_at_a_relaxed_volume_eV": {"barrier": -0.01}}}], "run_times": ["r²SCAN relaxations and elastic bands in our DFT code, for a hop into a vacancy, 7 runs (99 atoms): 31 to 179 s each on one H100.", "searches for lower electronic states, and single points in r²SCAN, PBEsol and RPBE, in our DFT code, 6 runs (99 to 100 atoms): 58 to 183 s each on one H200.", "a search for paths on the learned potential PET-MAD-S 1.6, 4 runs (99 atoms): 532 to 694 s each on 4 vCPUs (AMD EPYC).", "searches for lower electronic states, and single points in r²SCAN, PBEsol and RPBE, in our DFT code, 9 runs (99 to 100 atoms): 50 to 165 s each on one H100.", "r²SCAN relaxations in our DFT code, of a guest on the host's site, 4 runs (100 atoms): 796 to 1,550 s each on 8 vCPUs (AMD EPYC 9755).", "r²SCAN relaxations and elastic bands in our DFT code, for a hop into a vacancy (99 atoms): 27 s on one H200.", "r²SCAN relaxation of an element's crystal in our DFT code, 3 runs (1 atoms): 7 to 11 s each on 8 vCPUs (AMD EPYC).", "PBEsol relaxation of an element's crystal in our DFT code, 3 runs (1 atoms): 7 to 8 s each on 8 vCPUs (AMD EPYC).", "RPBE relaxation of an element's crystal in our DFT code, 3 runs (1 atoms): 8 to 9 s each on 8 vCPUs (AMD EPYC)."]}